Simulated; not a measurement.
{"formula": "HgCdTe2", "space_group": "Pbcn", "property": "band gap under pressure", "method": {"name": "r²SCAN+rVV10, from cells of slightly less and more volume with the shape and atoms relaxed, at 0 K", "program": "dft", "known_error": "In our tests of r²SCAN on nine mostly stiff crystals without moments, the gap's dE/d ln V was on average 1.0 eV from the measured one and its dE/dP 7 meV per GPa, though a soft crystal's error per GPa can be many times that."}, "notes": ["Its molecules, chains or layers are only weakly bound to one another, so the modulus, and any slope per GPa, is rough.", "The slopes leave out spin–orbit coupling, which can change them.", "The remaining notes are on the crystal's structure and ground state.", "Without spin–orbit coupling, a narrow gap in r²SCAN+rVV10 of a compound of Sb, Te, Hg or Tl can be too wide as well as too narrow.", "With spin–orbit coupling a gap in r²SCAN+rVV10 is usually too narrow, so it needn't be nearer the real one than the gap without."], "caution": "The crystal's structure or ground state is in some doubt; see the notes after the results.", "values": {"gap_slope_with_pressure_meV_per_GPa": -174, "gap_slope_with_log_volume_eV": 3.71, "least_direct_gap_slope_with_log_volume_eV": 3.69, "hydrostatic_bulk_modulus_GPa": 21.3}, "structure": {"cell": {"a": 6.35, "b": 12.985, "c": 6.426}, "sites": [["Hg", "4c", 0, 0.0954, 0.25], ["Cd", "4c", 0, 0.7462, 0.25], ["Te", "8d", 0.2117, 0.3828, 0.0476]], "relaxed_in": "r²SCAN+rVV10", "starting_structure": "a calculated one from the Alexandria database"}, "ground_state": {"method": "r²SCAN+rVV10", "program": "dft", "energy_above_hull_meV_per_atom": 29, "band_gap_eV": 1.05, "band_gap_with_spin_orbit_eV": 0.82, "magnetic_order": "none"}, "notes_on_the_results": {"notes": ["With 2% less and more volume (steps of 0.02 in ln V), and the shape and atoms relaxed, the pressure changes by +0.45 and −0.40 GPa, which is a bulk modulus of 21.3 GPa. Each 1% of volume changes a by 0.33%, b by 0.44% and c by 0.24%.", "The r²SCAN+rVV10 gap changes by −81 meV when squeezed and by +67 meV when stretched, so dE/d ln V is 3.71 eV and dE/dP is −174.4 meV per GPa.", "The least direct gap changes by −80 meV when squeezed and by +67 meV when stretched, so its dE/d ln V is 3.69 eV and its dE/dP is −173.1 meV per GPa.", "The remaining notes are on the crystal's structure and ground state.", "The crystal's relaxation began in space group P2_1/c with 16 atoms in the primitive cell, and ended within 0.03 Å of the higher symmetry of space group Pbcn.", "Another structure of this formula, one from the Materials Project in space group R3m, lies 25 meV per atom below the crystal.", "The ground state's band edges weren't searched for again with spin–orbit coupling, so its gap with that may be too wide."]}, "run_times": {"this_property": ["r²SCAN+rVV10 relaxation in a fixed cell, 9 runs (16 atoms, 64 k-points): from 18 s (1 step) to 41 s (4 steps) on 16 vCPUs (AMD EPYC), summing to 4.8 min.", "r²SCAN+rVV10 single point with band energies, 3 runs (16 atoms, bands at 45 k-points): from 15 s to 19 s (both of those: 18 k-points) on 16 vCPUs (AMD EPYC), summing to 52 s.", "Together these used 90 vCPU-minutes."]}}